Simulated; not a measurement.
{"film": "amorphous Ga₂O₃", "defect": "one added H", "series": "Added H atoms in amorphous Ga₂O₃, from site to site", "method": "Plane-wave PAW DFT in our DFT code, at the one k-point (¼, ¼, ¼) and at the film's own fixed lattice. r²SCAN found the structures, with the middle of a smooth cutoff at 330 eV in the searches and then at 540 eV. HSE06, DD-PBE0 and HISS are single points at those structures, at 510 eV. DD-PBE0 has 1/ε∞ = 0.307 of exact exchange, by the film's calculated ε∞, and HISS is a double range-separated hybrid. An even number of electrons was relaxed without spin, and then tested for a lower magnetic state in r²SCAN, but in the hybrids only at saddles with a narrow gap. \"HSE06, relaxed\" is no single point, but has each structure converged again in HSE06. At each charge DFT relaxed starting structures about the site, and for a full shell that stayed there a learned potential proposed more. The lowest form at the site was taken, which needn't be the lowest in the cell. Where hops were searched, it then settled, step by step, into any lower minimum that it reaches with its electrons kept, either over less than 0.2 eV or, if that minimum is no hop away, by a way no higher than its lowest hop. Values are for the settled form unless they say otherwise. H was searched throughout one sphere, of radius 3.5 Å about an O, so its forms lie at different places. At +1 it's a hydroxyl. At −1 it was searched as H⁻ on metal, and separately as a hydroxyl beside two electrons that metals trap within 4.2 Å of the H, and a level takes the lower of those in each method unless it says otherwise. That second search mostly began by drawing two metals together as the O between them made way. It had no learned potential, hops or settling, so how fast its form arises is unknown, and charge 0 wasn't started from it. A formation energy has the Fermi level at the conduction edge, counts O from ½O₂ and H from ½H₂ at rest, and has Kumagai and Oba's correction for a charge's images. A level (q/q′) is the Fermi level at which those charges tie. Levels are counted from the same method's conduction edge in the perfect cell, with its atoms at rest, so a negative one is in the gap and a positive one in the band. That edge is at Γ, from a 2×2×2 mesh. Electrons that spread over more than a quarter of the atoms are the band's, and give no value. Atoms' shares and charges, lengths and harmonic wavenumbers are r²SCAN's. A free energy adds the ideal gas and three modes for each atom that comes or goes, and no other change in the film's vibrations or edges. To see whether the glass itself had relaxed, each full shell's form was undone, with any missing O put back in the best of up to 25 holes. A form one hop away wasn't, and may include such a gain. It's the end of one of the lowest few hops, and others may end lower. In, Ga and Zn count as bonded to O within 2.65, 2.35 and 2.5 Å, and to H within 2.45, 2.2 and 2.25. A bond to O is broken or made if it passes that by 0.15 Å on both sides. Coordinates are in Å from the O, the vacant site, the H or the middle of two H.", "film's_making": "The film is modelled by 8 cubic, periodic and stoichiometric cells of 180 atoms, with no surface and no hydrogen of their own. A learned potential cooled each from a melt, at 10 K/ps from 1,900 to 700 K, at no pressure. r²SCAN relaxed the cells to zero pressure, though a cube keeps a shear stress of about 1 GPa, and aged them: it put a vacancy (neutral, and +2) or a proton at each O, or a hydride beside each metal atom, relaxed, undid that and relaxed again, and kept any form that was over 0.04 eV lower with no O–O or metal–metal bond. A wider search can still find lower ones. A sputtered or ALD film isn't made so, and its structure may differ.", "known_errors": "At 34 sites r²SCAN's search was repeated with twice the effort and another seed. Of their 60 forms, 49 kept their energy within 0.05 eV. Seven came out lower, by up to 0.4 eV (about 30% of r²SCAN's gap), and four higher, by up to 0.75. Forms in five compositions were relaxed again in cells eight times as large, in r²SCAN at the lower cutoff and with no new search. Some bare vacancies then gave their electrons to the band, and fell by 0.4 to 1.5 eV (30% of r²SCAN's gap or more), so the small cell can hold forms that a film wouldn't. They were all three neutral ones whose filled level lay within 0.3 eV of the conduction edge, three of 13 from there to 0.7, and seven of nine at +1 within 0.6, but none of 13 deeper forms. With electrons kept at the defect, 39 levels moved by 0.05 eV (root mean square; 4% of that gap), and 81 formation energies by 0.06, but 20 others, in which more than five atoms move over 0.5 Å, by 0.18 (15%). At the same structures, 16 r²SCAN levels differed in VASP by 0.04 eV, and 40 formation energies by 0.07 (root mean squares; 3 and 5% of the gap). From each method's conduction edge, 29 levels lay on average 0.57 eV higher in r²SCAN than in the RPA with G₀W₀'s edge, and 0.40 higher in HSE06 (19 and 14% of G₀W₀'s gap). DD-PBE0's and HISS's differed from the RPA's by 2 and 5% of it (root mean squares), though their gaps are 17% wider. Those tests were made before the hydroxyl was searched at −1. With about twice the starts its energy stayed within 0.05 eV at 17 of 24 sites, fell at six, by up to 0.3 eV (about 25% of r²SCAN's gap), and rose at one, by 0.4. A site then also starts from the whole cell's other minima, which lowered about one in eight, by a median of 0.3 eV and up to 1.2. Others may be missed by as much. In cells eight times as large, 20 forms with two electrons trapped beside one H were relaxed again too. Five of the nine whose filled level lay over r²SCAN's conduction edge or within 0.3 eV of it gave them to the band, but none of 11 deeper ones. With their electrons kept, their levels moved by 0.05 eV (root mean square; 3% of r²SCAN's gap). With the hydroxyl, 13 r²SCAN levels differed in VASP by 0.02 eV (2% of the gap), and 11 lay on average 0.57 eV over the RPA's, HSE06's 0.36 over, DD-PBE0's 0.04 under and HISS's 0.06 over (19, 12, 1 and 2% of G₀W₀'s gap). The correction for images puts its whole charge at the H, which by a model of two point charges lowers its level by about 0.02 eV.", "lab_check": "We found no measured thermodynamic level or formation energy of this defect in an amorphous film, so those and their trends with composition are unchecked. r²SCAN and HSE06 make H a shallow donor in crystalline ZnO, In₂O₃ and β-Ga₂O₃, as H or muonium is observed to be, while DD-PBE0 and HISS put its (+1/−1) level 0.3 eV under β-Ga₂O₃'s conduction edge. In dense amorphous InGaZnO₄ each method makes the lowest H⁺ stabler than the lowest H⁻ up to the conduction edge, in all eight cells, and in HSE06 no neutral atom was stable at any of 58 sites, as measured carriers and muons imply. A hydroxyl beside two trapped electrons, which was searched after that check, is stabler than the cell's lowest H⁺ at the edge in one of them in DD-PBE0 and HISS, and in none in r²SCAN or HSE06. With no bar set, H⁻'s filled level there (at the 50 or so sites where it stood out from the valence band) was on average 27% shallower in HSE06 than a measured state that grows with H but may be OH's, and 3 to 6% deeper in HISS and DD-PBE0. Five of hydrogen's harmonic wavenumbers in crystalline ZnO and In₂O₃ were 5.3% from measured ones in r²SCAN (root mean square, with the stretches' anharmonicity taken out), which just misses our bar of 5%. HSE06's gap of amorphous InGaZnO₄ is 21% under measured ones, and DD-PBE0's and HISS's are 8 to 9% over.", "cell": {"atoms": "Ga72 O108", "side_Å": 12.8, "film's_density_g/cm³": 5.26}, "site": "cell 7, site 131, an O that was chosen at random, apart from its cell's others", "cell's_gap_eV": {"r²SCAN": 2.29, "HSE06": 3.44, "DD-PBE0": 4.74, "HISS": 4.49, "HSE06, relaxed": 3.46}, "calculated_static_permittivity_in_the_correction": 11.1, "charges": [{"charge": "+1", "starting_structures": "67, of which 19 went to another place or bonding", "hydrogen_is": "a hydroxyl", "hydrogen": [{"nearest_O_Å": 0.992, "next_O_Å": 1.7, "between_those_O_Å": 2.67, "nearest_O's_metals": "Ga at 1.96 Å (5 O), Ga at 2.05 Å (6 O), Ga at 2.14 Å (5 O)", "Bader_charge_e": 0.62}], "from_the_chosen_site_Å": 3.92, "film's_change": {"furthest_move": "O by 0.22 Å"}, "atoms_within_3.5_Å_xyz": "H 0.00 0.00 0.00; O -0.41 0.52 0.74; O 0.56 -1.22 -1.04; O 1.42 1.34 -1.13; Ga 0.42 -0.19 2.36; Ga -2.18 -0.48 0.96; O -2.13 0.11 -1.17; Ga 0.88 2.22 0.55; Ga -0.93 -0.84 -2.16; Ga 0.16 -2.55 0.25; Ga 2.30 -0.40 -1.36; O 1.83 1.10 1.70; O 1.05 -1.85 1.74; O -1.62 -2.20 0.38; O -1.34 -0.97 2.72; Ga -2.63 1.85 -1.25; O -0.42 2.74 2.07; O -3.06 1.20 1.10; O 3.34 -1.00 0.10", "H's_wavenumbers_cm⁻¹": [3175, 1161, 1056], "formation_energy_eV": {"r²SCAN": -0.1, "HSE06": 0.15, "DD-PBE0": 0.67, "HISS": 0.52, "HSE06, relaxed": 0.17}, "of_which_the_images'_correction_in_r²SCAN_eV": 0.15, "to_add_for_a_free_energy_eV": {"for its H, against 0.05 bar of H₂": {"100 °C": 0.45, "250 °C": 0.58}}}, {"charge": "0", "searched_without": "any start from the hydroxyl beside trapped electrons, which with one electron may be a form too, and the lowest", "starting_structures": "2, of which 2 gave electrons to the conduction band", "no_form": "r²SCAN found none here, and the hybrids weren't tried."}, {"charge": "−1", "searched_as": "H⁻ on metal", "starting_structures": "45, of which 11 went to another place or bonding and 7 gave electrons to the conduction band", "hydrogen_is": "H on metal", "hydrogen": [{"nearest_O_Å": 2.366, "its_metals": "Ga at 1.66 Å (4 O), Ga at 1.89 Å (4 O)", "Bader_charge_e": -0.47}], "from_the_chosen_site_Å": 3.15, "film's_change": {"furthest_move": "O by 0.41 Å", "bonds_made": "1 Ga–O"}, "atoms_within_3.5_Å_xyz": "H 0.00 0.00 0.00; Ga -1.57 -0.41 0.34; Ga -0.06 -0.28 -1.87; O -1.82 0.23 -1.50; O 1.31 0.98 -1.73; O -0.65 -2.07 0.99; O 2.21 0.81 1.10; O 0.21 -2.10 -1.65; O -1.96 0.81 1.74; Ga 0.90 -2.66 0.07; O -0.19 2.71 1.28; O 2.57 -1.81 -0.33; Ga 1.62 2.52 1.04; Ga 0.58 2.69 -1.90; Ga 3.38 -0.19 0.14; O -3.12 -1.55 0.21; O 0.44 -0.73 3.38", "H's_wavenumbers_cm⁻¹": [1602, 1138, 830], "highest_filled_Kohn–Sham_level_with_over_8%_on_H,_where_near_or_over_the_valence_edge_eV": {"r²SCAN": -1.71, "HSE06": -2.64, "DD-PBE0": -3.85, "HISS": -3.47, "HSE06, relaxed": -2.65}, "formation_energy_eV": {"r²SCAN": 0.98, "HSE06": 0.8, "DD-PBE0": 0.27, "HISS": 0.47, "HSE06, relaxed": 0.78}, "of_which_the_images'_correction_in_r²SCAN_eV": 0.15, "a_lower_form_one_hop_away": {"hop": "from H on metal to a hydroxyl", "barrier_in_r²SCAN_eV": 1.54, "formation_energy_eV": {"r²SCAN": 0.36, "HSE06": 0.18, "DD-PBE0": -0.27, "HISS": 0.04, "HSE06, relaxed": 0.15}}, "to_add_for_a_free_energy_eV": {"for its H, against 0.05 bar of H₂": {"100 °C": 0.34, "250 °C": 0.46}}}, {"charge": "−1", "searched_as": "a hydroxyl beside two trapped electrons", "starting_structures": "83, of which 19 went to another place or bonding, 2 gave electrons to the conduction band and 5 trapped their charge elsewhere in the film", "hydrogen_is": "a hydroxyl", "hydrogen": [{"nearest_O_Å": 1.011, "next_O_Å": 1.47, "between_those_O_Å": 2.47, "nearest_O's_metals": "Ga at 1.99 Å (5 O), Ga at 2.04 Å (5 O), Ga at 2.04 Å (5 O)", "Bader_charge_e": 0.64}], "trapped_electrons": {"in_a_bond_whose_level_is_mixed_with_r²SCAN's_highest_valence_state,_or_lies_under_it": "Ga with 3 O (and gains 0.63 e), Ga with 3 O (and gains 0.60 e)", "closest_of_those_metals": "Ga–Ga at 2.44 Å, against 3.09 in the perfect film"}, "from_the_chosen_site_Å": 2.68, "film's_change": {"furthest_move": "O by 2.90 Å", "move_over_0.5_Å": "2 O", "bonds_broken": "7 Ga–O", "bonds_made": "4 Ga–O"}, "atoms_within_3.5_Å_xyz": "H 0.00 0.00 0.00; O -0.72 -0.64 -0.29; O 1.22 0.71 0.41; O 0.19 0.77 -2.31; Ga 0.52 2.36 0.35; Ga 2.42 -0.38 -0.40; Ga -0.21 -2.56 -0.30; Ga -1.03 -0.62 -2.31; O 1.56 -2.00 -0.82; O -1.31 2.40 0.68; Ga -2.73 -0.82 -0.01; Ga 1.03 -0.08 2.85; O 1.48 -1.75 2.08; O -1.93 -2.47 0.57; O -0.70 -1.04 2.94; O 0.04 1.58 2.81; O -2.74 -0.04 -1.75; O -3.03 0.50 1.28; O -0.86 -2.48 -2.11; Ga -1.83 1.59 2.39", "H's_wavenumbers_cm⁻¹": [2757, 1212, 1008], "trapped_electrons'_Kohn–Sham_level_eV": {"HSE06": -3.03, "DD-PBE0": -4.22, "HISS": -3.82, "HSE06, relaxed": -3.04}, "formation_energy_eV": {"r²SCAN": 1.06, "HSE06": 0.78, "DD-PBE0": 0.25, "HISS": 0.39, "HSE06, relaxed": 0.75}, "of_which_the_images'_correction_in_r²SCAN_eV": 0.11, "to_add_for_a_free_energy_eV": {"for its H, against 0.05 bar of H₂": {"100 °C": 0.43}}, "relaxed_at_+1,_in_r²SCAN_at_the_lower_cutoff": {"over_the_form_given_at_+1_eV": 1.18, "film's_furthest_atom_from_its_first_place_Å": 2.72}}], "level_(+1/−1)_from_the_conduction_edge_eV": {"r²SCAN": 0.54, "HSE06": 0.32, "DD-PBE0": -0.21, "HISS": -0.07, "HSE06, relaxed": 0.29}, "that_level_with_each_form_at_−1_eV": {"searched as H⁻ on metal": {"r²SCAN": 0.54, "HSE06": 0.33, "DD-PBE0": -0.2, "HISS": -0.02, "HSE06, relaxed": 0.31}, "searched as a hydroxyl beside two trapped electrons": {"r²SCAN": 0.58, "HSE06": 0.32, "DD-PBE0": -0.21, "HISS": -0.07, "HSE06, relaxed": 0.29}}, "that_level_with_the_lower_forms_one_hop_away_eV": {"r²SCAN": 0.23, "HSE06": 0.02, "DD-PBE0": -0.47, "HISS": -0.24, "HSE06, relaxed": -0.01}, "stable_charge_at_the_conduction_edge,_before_any_hop": {"r²SCAN": "+1", "HSE06": "+1", "DD-PBE0": "−1", "HISS": "−1", "HSE06, relaxed": "+1"}, "those_methods_agree_on_it": false, "notes": ["At charge +1, it settled outside the places or the bonding that were searched, and the values are for where it went.", "In relaxed HSE06, the other charge is the stable one after that hop.", "In the second form at −1, a start whose charge was trapped further off, and so doesn't count as this defect's, lay 0.3 eV lower in the search.", "In the second form at −1, the film doesn't go back once the defect is undone, but in r²SCAN stays 4.94 eV over where it began.", "The second search at −1 passed over 1 of its lowest minima, as undoing such a one left the glass itself lower."], "note_on_the_runs": "A run of rough relaxations has up to four, with the time of all and the steps of the longest.", "run_times": ["rough r²SCAN relaxations of a search, in our DFT code, 34 runs (180 to 181 atoms): 64 to 659 s each on 8 vCPUs (AMD EPYC).", "relaxations with a learned potential, and not DFT, 2 runs (181 atoms): 6 s each on one shared H100.", "r²SCAN relaxation and single point, in our DFT code, 4 runs (180 to 181 atoms): 235 to 643 s each on 8 vCPUs (AMD EPYC, Intel Xeon).", "single points in HSE06, DD-PBE0, HISS, with the search for lower states, in our DFT code, 3 runs (180 to 181 atoms): 36 to 50 s each on one H200.", "HSE06 relaxation and single point, in our DFT code, 3 runs (180 to 181 atoms): 19 s each on one H200.", "r²SCAN force constants by finite differences, in our DFT code, 3 runs (181 atoms): 278 to 544 s each on 8 vCPUs (AMD EPYC).", "the molecule H₂ in each method, in our DFT code (2 atoms): 47 s on one H200.", "rough r²SCAN relaxations of a search, in our DFT code, 24 runs (180 to 181 atoms): 194 to 2,827 s each on 4 vCPUs (AMD EPYC, Intel Xeon).", "single points in HSE06, DD-PBE0, HISS, with the search for lower states, in our DFT code (181 atoms): 40 s on one H100.", "HSE06 relaxation and single point, in our DFT code (181 atoms): 34 s on one H100.", "rough r²SCAN relaxations of a search, in our DFT code (180 atoms): 12 s on one H200.", "r²SCAN relaxation and single point, in our DFT code (180 atoms): 14 s on one H200.", "single points in r²SCAN, HSE06, DD-PBE0, HISS, with the search for lower states, in our DFT code (180 atoms): 116 s on one H200.", "single points in HSE06, with the search for lower states, in our DFT code (180 atoms): 36 s on one H200."]}